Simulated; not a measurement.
{"formula": "CaV2O6", "space_group": "C2/m", "property": "relaxed structure and ground state", "method": {"name": "PBE0", "program": "dft", "in_general": "The crystal is relaxed with density functional theory in a plane-wave PAW code, using PBE0, a hybrid functional with a quarter of exact exchange, with spin. DFT starts from a learned potential's guess (PET-MAD or PET-OMat) where that lies near the starting structure, and from the starting structure too where the guess goes far. A few collinear magnetic orders are tried wherever a moment survives, and the relaxation keeps the starting symmetry unless such an order lowers it. All this is at 0 K, for perfectly ordered crystals, without zero-point energy, spin–orbit coupling, a Hubbard U or long-range dispersion forces. Here r²SCAN relaxes each crystal first and searches its magnetic orders. PBE0 then relaxes it again on a coarser k-mesh, and its energy is corrected to the usual mesh by the change that r²SCAN shows between the two. In HSE06, where we tested it, that leaves an error of about 2 meV per atom in an insulator, and up to 20 in a metal. Where both functionals give a crystal no moments and a gap of over 0.15 eV, and r²SCAN shows that the coarser mesh displaces its structure, that is corrected in the same way."}, "structure": {"cell": {"a": 10.699, "b": 3.632, "c": 7.137, "beta": 100.93}, "sites": [["Ca", "2a", 0, 0, 0], ["V", "4i", 0.2529, 0, 0.6761], ["O", "4i", 0.1264, 0, 0.7659], ["O", "4i", 0.2374, 0, 0.3968], ["O", "4i", 0.3802, 0, 0.8508]], "relaxed_in": "PBE0", "starting_structure": "a calculated one from the Materials Project", "before_relaxation": {"space_group": "C2/m", "cell": {"a": 10.053, "b": 3.643, "c": 7.138, "beta": 104.05}, "sites": [["Ca", "2a", 0, 0, 0], ["V", "4i", 0.2327, 0, 0.6695], ["O", "4i", 0.0832, 0, 0.723], ["O", "4i", 0.2498, 0, 0.3978], ["O", "4i", 0.3567, 0, 0.8769]]}}, "values": {"volume_Å3_per_atom": 15.13, "density_g_per_cm3": 2.9, "band_gap_eV": 5.38, "least_direct_gap_eV": 5.44, "magnetic_order": "none"}, "notes_on_the_results": {"notes": ["Relaxed CaV₂O₆: space group C2/m, 9 atoms in the primitive cell, 15.13 Å³ per atom, 2.90 g/cm³", "Neighbours: Ca has 6 O (2 at 2.34 and 4 at 2.36 Å) [CaO₆ octahedron, angles 79 to 101°]. V has 5 O (2 at 1.60 to 1.66 and 3 at 1.90 to 1.97 Å, the nearest two 109° apart). O1 has 1 V at 1.60 Å and 1 Ca at 2.34 Å. O2 has 3 V (2 at 1.90 and 1 at 1.97 Å). O3 has 1 V at 1.66 Å and 2 Ca at 2.36 Å. The shortest V–V distance is 3.09 Å, Ca–Ca 3.63 Å and Ca–V 3.65 Å.", "DFT ends in this structure both from the starting structure and from a learned potential's guess.", "Formation energy: −2.719 eV per atom, from fcc Ca (space group Fm-3m), bcc V (space group Im-3m) and O₂ molecules.", "Magnetism: no moments.", "r²SCAN had relaxed the crystal to 14.17 Å³ per atom.", "Band gap (PBE0): 5.38 eV, indirect, from the zone-boundary point k = (0, 0, 0.5) to the zone-boundary point k = (0.5, 0.5, 0). The least direct gap is 5.44 eV, at a point near k = (0.23, 0.51, 0.03). On this structure r²SCAN's gap is 3.29 eV, and its least direct gap is 3.37 eV. Here k is in the reciprocal axes of the conventional cell."]}, "run_times": {"this_calculation": ["r²SCAN single point, 5 runs (9 atoms): from 3 s (30 k-points) to 20 s (300 k-points) on 4 vCPUs, summing to 49 s.", "r²SCAN relaxation, 3 runs (9 atoms): from 4 s (100 k-points, 2 steps) to 15 s (80 k-points, 9 steps) on 4 vCPUs, summing to 32 s.", "PBE0 relaxation, 2 runs (9 atoms, 30 k-points): 15 s (2 steps) and 56 s (9 steps) on 16 vCPUs.", "r²SCAN single point with band energies, 3 runs (9 atoms, 80 k-points): from 9 s (bands at 26 k-points) to 20 s (bands at 143 k-points) on 4 vCPUs (Intel Xeon), summing to 44 s.", "PBE0 single point with band energies (9 atoms, 45 k-points, bands at 6 k-points): 13 s on 16 vCPUs (AMD EPYC).", "Together these used 31 vCPU-minutes."]}}